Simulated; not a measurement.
{"material": "amorphous SiO₂/largely crystalline HfO₂ with an oxide layer of 75% Be and 25% Tb", "family": "dipole layers between amorphous silica and largely crystalline hafnia", "design": {"dopant": "Be", "codopant": "Tb", "share": 25}, "added_cations_1e14_per_cm2": {"Be": 5.44, "Tb": 1.81}, "method": "Learned potentials made this structure. NEP89 quenched the two films, and PET-MAD relaxed them, and then, with every mass set to 25 u, melted the middle of the stack at 5000 K, held it at 3200 K for 4.5 ps, cooled it to 1400 K in 9 ps and then to 100 K, and relaxed it. r²SCAN in our DFT code at 500 eV (PAW, Γ point, dipole correction) then relaxed it for up to 12 steps, towards 0.12 eV/Å. Atoms tagged 0 stayed where the potentials put them, and those tagged 2 moved as one body. The undoped stacks' and crystalline oxides' values were calculated beforehand in our DFT code, with the same PAW files. A threshold shift is the vacuum step of a blank, which is the same stack with a layer of HfO₂, less this stack's. The learned potential is poor for open 4f shells, so it melted Y in place of Tb, and only the DFT relaxation tells the two apart. There Tb is trivalent, with its 4f electrons held in the core, so their levels are left out of the gap.", "check_against_measurements": "This method missed its check: for six elements, differences between mean shifts were 0.32 V off, where 0.25 was allowed and predicting no change gives 0.44. That supports a large change's direction, and not its size. The other quantities are unchecked. No measured shift was compared for Be. No measured shift was compared for Tb.", "limits": "There is no silicon channel, gate metal or fixed charge, and the layer was put at the interface by hand. The potentials have no explicit long-range electrostatics. PET-MAD's energies favour large dipoles more than r²SCAN's do, so it probably exaggerates differences between layers. The slab's free faces can set its gap. The melt's height is fixed by an assumed volume for each oxide, which the added thickness mostly repeats.", "note": "This is one small glass. Its step scatters from glass to glass by 0.6 to 1.2 V, depending on the layer, so only the mean of many is a prediction. A state's shares are as our DFT code divides it among the atoms, and another division would give other shares.", "caution": "Some of these results are doubtful; see the notes after them.", "zero_of_the_shifts": "The blank only adds HfO₂ to HfO₂, which should shift nothing, yet its vacuum step lies 0.26 ± 0.05 V from that of the stack with no layer, for an unknown cause. So the zero of these shifts is unsure by about that much, and those from the blank were mostly more negative than the measured ones. This layer's mean shift is negative from the blank and positive from the stack with no layer, so the calculation doesn't show which way it moves a threshold.", "threshold_shift_of_all_cells_V": {"mean": -0.131, "standard_error": 0.073, "cells": 128, "mean_from_the_stack_with_no_layer": 0.133}, "r2SCAN": {"vacuum_step_hafnia_less_silica_eV": -1.941, "slab_gap_eV": 3.851, "highest_filled_state_shares": {"Si": 0.03, "O": 0.96, "Hf": 0.0, "Be": 0.02, "Tb": 0.0}, "lowest_empty_state_shares": {"Si": 0.01, "O": 0.39, "Hf": 0.6, "Be": 0.0, "Tb": 0.0}, "threshold_shift_V": 1.32, "largest_force_left_eV_per_angstrom": 0.104, "dopants": {"Be": {"effective_coordination_number": 2.92, "oxygen_bond_angstrom": 1.542, "share_of_its_oxygens_on_Si": 0.61, "share_of_its_oxygens_on_Hf": 0.5}, "Tb": {"effective_coordination_number": 5.21, "oxygen_bond_angstrom": 2.297, "share_of_its_oxygens_on_Si": 0.83, "share_of_its_oxygens_on_Hf": 0.42}}, "Si_O_Si_bridges": 35, "oxygens_on_one_Si": 26, "O_O_bonds": 0}, "structure_from_the_learned_potentials": {"cell_angstrom": [10.5, 10.5, 28.0], "elements": "Si O O Si Si O O O O Si O O O Si O Si O Si O O O O Si O Si Si Si Si O O Si O O O Si Si Si Si O O O O Si O O O Si O O O O O O O O Si O O O O O O O O O Si O Si O Si O Si O O O Hf O O Hf O Hf Hf Hf O O Hf Hf O Hf O O O Hf O Hf O O O O O Hf Hf O O Hf O Hf O O O O O O Hf Hf O O Hf O O O O O Hf O Hf O O O Hf O Hf O O O Hf Hf O O Hf O O O O O Be Tb Be Tb O Be O O O O Be O Be Be O O", "tags": "01111010111010101101110001110011001101001000010100111111110111100010000121221121212121122221121111212221221111211112212212112222221221121211212111111111111111111", "positions_angstrom": [[6.169, 8.598, 8.412], [0.396, 9.937, 11.707], [9.691, 3.168, 9.516], [9.915, 9.753, 10.444], [8.738, 6.637, 16.189], [3.147, 6.063, 6.653], [3.095, 7.42, 10.925], [7.966, 6.501, 5.91], [5.458, 8.148, 9.798], [10.155, 5.407, 11.894], [7.647, 3.395, 16.827], [3.481, 0.656, 8.073], [6.433, 6.398, 13.364], [1.668, 5.991, 7.344], [3.097, 5.754, 14.735], [1.436, 3.488, 6.044], [1.374, 1.589, 12.864], [0.783, 0.066, 13.136], [7.749, 8.847, 8.604], [9.48, 5.353, 16.808], [5.215, 1.091, 10.073], [9.666, 7.893, 16.739], [9.06, 3.06, 6.39], [9.16, 4.525, 7.034], [2.323, 1.757, 8.261], [0.772, 3.069, 13.353], [7.787, 5.574, 13.672], [2.846, 6.124, 10.024], [2.502, 4.258, 5.031], [5.231, 5.897, 5.253], [9.053, 8.087, 9.132], [0.185, 3.868, 12.132], [0.892, 1.212, 8.782], [1.892, 6.64, 8.823], [5.739, 7.793, 13.703], [7.079, 3.0, 15.384], [6.396, 6.218, 6.397], [3.514, 6.904, 15.769], [6.425, 4.864, 7.334], [9.197, 1.808, 7.423], [8.813, 6.431, 14.586], [5.918, 7.503, 7.253], [6.14, 3.351, 6.757], [2.119, 2.193, 6.708], [5.834, 2.175, 7.827], [2.878, 2.857, 9.3], [3.899, 4.96, 5.681], [6.747, 9.026, 13.859], [10.445, 3.09, 5.45], [4.702, 3.563, 6.008], [7.154, 6.8, 16.461], [10.142, 0.112, 14.275], [1.982, 9.658, 13.713], [10.166, 3.024, 14.514], [4.603, 8.078, 12.608], [3.458, 3.85, 10.416], [2.285, 4.878, 10.978], [9.232, 0.66, 9.993], [7.493, 2.953, 5.875], [8.59, 1.397, 19.057], [8.933, 8.449, 10.766], [10.412, 9.033, 9.033], [8.904, 0.084, 16.831], [9.209, 6.753, 8.241], [0.376, 6.528, 6.423], [5.028, 0.92, 8.492], [4.917, 7.626, 15.191], [9.854, 1.72, 8.906], [5.696, 10.062, 7.992], [9.309, 6.097, 6.793], [1.32, 4.409, 7.404], [7.512, 7.173, 19.368], [7.359, 10.35, 21.151], [6.033, 6.596, 18.976], [2.105, 2.614, 22.917], [5.61, 3.985, 21.441], [5.69, 4.028, 19.362], [2.009, 9.083, 19.404], [3.861, 6.569, 22.544], [2.246, 4.008, 19.162], [2.109, 3.984, 21.444], [2.683, 9.998, 15.79], [9.108, 9.236, 21.444], [4.208, 0.152, 14.714], [5.612, 5.424, 22.968], [7.354, 10.458, 18.244], [0.205, 4.683, 18.12], [7.358, 7.824, 20.96], [0.361, 6.571, 22.544], [0.356, 7.823, 20.96], [9.109, 7.865, 22.917], [6.326, 9.846, 16.509], [9.958, 1.501, 15.715], [5.611, 0.174, 22.967], [7.438, 3.073, 18.787], [3.748, 1.007, 17.2], [7.446, 8.447, 18.354], [6.137, 1.593, 18.097], [2.106, 7.864, 22.919], [3.788, 9.001, 17.275], [2.108, 9.235, 21.445], [7.361, 6.57, 22.543], [3.854, 7.823, 20.961], [4.155, 5.154, 9.631], [0.359, 1.321, 22.542], [0.359, 10.348, 21.154], [0.043, 0.726, 19.014], [5.499, 9.618, 19.277], [1.229, 6.34, 18.415], [7.85, 1.618, 14.924], [0.355, 2.572, 20.958], [2.161, 3.645, 13.979], [0.137, 2.322, 17.628], [4.045, 4.932, 18.698], [5.737, 7.968, 17.283], [9.109, 0.174, 22.967], [3.852, 2.572, 20.958], [3.617, 10.233, 18.847], [0.361, 5.1, 21.154], [2.11, 0.173, 22.968], [2.044, 1.184, 19.073], [5.606, 2.615, 22.913], [9.151, 4.01, 19.323], [2.285, 2.467, 17.48], [2.112, 5.422, 22.969], [3.86, 1.321, 22.542], [9.106, 2.615, 22.913], [3.859, 5.099, 21.154], [5.607, 7.865, 22.916], [9.109, 3.986, 21.442], [1.646, 1.31, 15.763], [7.36, 1.322, 22.54], [3.858, 10.348, 21.154], [9.407, 9.515, 19.359], [4.126, 3.456, 17.386], [5.608, 9.236, 21.443], [0.284, 7.975, 18.756], [7.355, 2.575, 20.957], [1.605, 4.224, 16.557], [6.257, 0.27, 14.58], [9.11, 5.424, 22.967], [9.042, 6.714, 19.263], [7.36, 5.101, 21.152], [2.324, 7.957, 15.489], [4.212, 3.015, 11.596], [9.824, 4.586, 9.445], [3.808, 2.143, 13.712], [5.254, 1.725, 11.388], [2.296, 7.486, 13.084], [4.067, 6.387, 17.215], [5.003, 2.085, 17.076], [5.526, 2.378, 15.479], [7.218, 4.192, 14.332], [10.137, 5.698, 10.322], [5.632, 1.289, 12.848], [4.588, 7.991, 10.995], [0.544, 6.464, 12.712], [9.858, 9.388, 16.672], [2.16, 4.607, 15.183], [0.709, 9.782, 17.373], [8.577, 5.306, 12.319]]}, "structure_after_r2SCAN": {"cell_angstrom": [10.5, 10.5, 28.0], "elements": "Si O O Si Si O O O O Si O O O Si O Si O Si O O O O Si O Si Si Si Si O O Si O O O Si Si Si Si O O O O Si O O O Si O O O O O O O O Si O O O O O O O O O Si O Si O Si O Si O O O Hf O O Hf O Hf Hf Hf O O Hf Hf O Hf O O O Hf O Hf O O O O O Hf Hf O O Hf O Hf O O O O O O Hf Hf O O Hf O O O O O Hf O Hf O O O Hf O Hf O O O Hf Hf O O Hf O O O O O Be Tb Be Tb O Be O O O O Be O Be Be O O", "tags": "01111010111010101101110001110011001101001000010100111111110111100010000121221121212121122221121111212221221111211112212212112222221221121211212111111111111111111", "positions_angstrom": [[6.169, 8.598, 8.412], [0.378, 10.077, 11.744], [9.735, 3.175, 9.525], [9.904, 9.781, 10.468], [8.772, 7.065, 16.155], [3.147, 6.063, 6.653], [3.144, 7.434, 10.948], [7.966, 6.501, 5.91], [5.461, 8.163, 9.794], [10.139, 5.711, 11.871], [7.642, 3.884, 16.791], [3.481, 0.656, 8.073], [6.421, 6.798, 13.316], [1.668, 5.991, 7.344], [3.123, 6.154, 14.652], [1.436, 3.488, 6.044], [1.311, 1.909, 12.8], [0.777, 0.373, 13.104], [7.749, 8.847, 8.604], [9.541, 5.794, 16.768], [5.207, 1.113, 10.078], [9.685, 8.33, 16.708], [9.06, 3.06, 6.39], [9.16, 4.525, 7.034], [2.323, 1.757, 8.261], [0.784, 3.403, 13.33], [7.784, 5.997, 13.635], [2.859, 6.161, 10.021], [2.502, 4.258, 5.031], [5.231, 5.897, 5.253], [9.063, 8.092, 9.136], [0.092, 4.162, 12.145], [0.892, 1.212, 8.782], [1.892, 6.64, 8.823], [5.736, 8.2, 13.646], [7.113, 3.421, 15.35], [6.396, 6.218, 6.397], [3.551, 7.281, 15.712], [6.425, 4.864, 7.334], [9.197, 1.808, 7.423], [8.802, 6.869, 14.547], [5.918, 7.503, 7.253], [6.14, 3.351, 6.757], [2.119, 2.193, 6.708], [5.834, 2.175, 7.827], [2.878, 2.881, 9.267], [3.899, 4.96, 5.681], [6.773, 9.403, 13.83], [10.445, 3.09, 5.45], [4.702, 3.563, 6.008], [7.194, 7.205, 16.467], [10.174, 0.44, 14.282], [2.041, 10.06, 13.691], [10.233, 3.407, 14.545], [4.593, 8.466, 12.551], [3.452, 3.899, 10.35], [2.269, 4.898, 10.926], [9.211, 0.672, 9.991], [7.493, 2.953, 5.875], [8.654, 1.874, 19.034], [8.94, 8.47, 10.784], [10.422, 9.049, 9.069], [8.934, 0.515, 16.818], [9.209, 6.753, 8.241], [0.376, 6.528, 6.423], [5.028, 0.92, 8.492], [4.939, 8.033, 15.142], [9.854, 1.72, 8.906], [5.696, 10.062, 7.992], [9.309, 6.097, 6.793], [1.32, 4.409, 7.404], [7.541, 7.647, 19.359], [7.402, 10.857, 21.128], [6.053, 7.077, 18.981], [2.148, 3.121, 22.893], [5.652, 4.493, 21.418], [5.748, 4.497, 19.341], [2.017, 9.58, 19.377], [3.904, 7.076, 22.521], [2.294, 4.482, 19.117], [2.152, 4.491, 21.42], [2.723, 10.377, 15.778], [9.151, 9.743, 21.421], [4.284, 0.484, 14.735], [5.654, 5.931, 22.944], [7.41, 10.912, 18.242], [0.277, 5.112, 18.058], [7.4, 8.331, 20.936], [0.404, 7.078, 22.521], [0.399, 8.33, 20.936], [9.151, 8.372, 22.894], [6.376, 10.258, 16.503], [10.037, 1.867, 15.699], [5.653, 0.681, 22.943], [7.494, 3.544, 18.749], [3.818, 1.434, 17.173], [7.474, 8.907, 18.335], [6.206, 2.052, 18.055], [2.149, 8.371, 22.896], [3.828, 9.415, 17.285], [2.151, 9.742, 21.422], [7.403, 7.078, 22.52], [3.896, 8.33, 20.937], [4.16, 5.202, 9.59], [0.402, 1.828, 22.518], [0.402, 10.856, 21.13], [0.108, 1.194, 19.0], [5.552, 10.126, 19.282], [1.245, 6.8, 18.371], [7.906, 2.042, 14.925], [0.398, 3.079, 20.934], [2.194, 3.991, 13.898], [0.209, 2.758, 17.585], [4.101, 5.359, 18.645], [5.783, 8.397, 17.243], [9.152, 0.681, 22.944], [3.895, 3.079, 20.935], [3.673, 10.685, 18.818], [0.403, 5.607, 21.131], [2.152, 0.68, 22.945], [2.11, 1.651, 19.036], [5.649, 3.123, 22.889], [9.207, 4.491, 19.282], [2.356, 2.894, 17.417], [2.154, 5.93, 22.946], [3.902, 1.829, 22.519], [9.149, 3.123, 22.89], [3.902, 5.606, 21.13], [5.649, 8.372, 22.892], [9.152, 4.493, 21.418], [1.745, 1.727, 15.698], [7.402, 1.829, 22.517], [3.901, 10.855, 21.131], [9.451, 9.995, 19.335], [4.197, 3.881, 17.351], [5.651, 9.743, 21.42], [0.316, 8.431, 18.732], [7.397, 3.082, 20.934], [1.685, 4.652, 16.488], [6.335, 0.65, 14.576], [9.153, 5.931, 22.944], [9.073, 7.2, 19.276], [7.403, 5.608, 21.128], [2.357, 8.341, 15.482], [4.224, 3.103, 11.534], [9.928, 4.586, 9.564], [3.827, 2.412, 13.671], [5.272, 1.841, 11.355], [2.295, 7.859, 13.045], [4.115, 6.786, 17.156], [5.066, 2.514, 17.032], [5.565, 2.773, 15.431], [7.239, 4.605, 14.288], [10.159, 5.832, 10.28], [5.703, 1.553, 12.833], [4.585, 8.11, 10.984], [0.579, 6.749, 12.649], [9.882, 9.821, 16.639], [2.202, 4.984, 15.084], [0.745, 10.243, 17.302], [8.564, 5.717, 12.282]]}, "notes_on_the_results": {"known_limit": "Where our DFT code holds a lanthanide's 4f shell in the core, it uses pslibrary's PAW files with an added f projector. That projector was set by agreement with VASP, so a repeat in VASP isn't wholly independent. "}, "run_times": ["melt and quench of 2 cells with the learned potential PET-MAD, 64 runs (161 atoms): 2,638 to 6,477 s each on 4 vCPUs (AMD EPYC, Intel Xeon).", "r²SCAN relaxation in our DFT code, 128 runs (161 atoms): 132 to 972 s each on 16 vCPUs (AMD EPYC, Intel Xeon).", "HSE06 single point in our DFT code, 4 runs (161 atoms): 801 to 875 s each on 16 vCPUs (AMD EPYC, Intel Xeon)."]}